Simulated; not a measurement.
{"formula": "GaHf4Se8", "space_group": "R-3m", "property": "optical response and colour of a metal", "method": {"name": "r²SCAN+rVV10", "program": "dft", "known_error": "In our tests on 21 metals, its reflectance near 633 nm missed the measured one by 4 percentage points in the median, but by 19 to 28 in copper, TiN and AuAl₂, and in an earlier test by 38 in VN."}, "notes": ["The spectrum is that of independent particles, without local fields or spin–orbit coupling. The free electrons' damping isn't calculated, but taken as 0.1 eV. The transitions between bands are smeared by 0.1 eV, and their lifetimes, which would smooth peaks and dips, are left out.", "A reflectance is a flat surface's at normal incidence, and the colour is that of its mirror reflection in daylight. They and ε are means over polarisations. The film is free-standing and has that mean ε, and the sunlight is AM1.5G. The sphere is far smaller than the wavelength, and a value for a range is a mean over photon energy.", "The lowest plasmon is taken as the first energy at which ε₁ rises through zero with an ε₂ under 2, or under 5 if that zero is sharp. The strongest peak of energy loss can lie far higher."], "values": {"unscreened_plasma_energy_of_free_electrons_eV": 2.3, "least_unscreened_plasma_energy_over_polarisations_eV": 0.62, "polarisation_of_plasmon_and_onset": "across c", "lowest_plasmon_eV": 0.94, "interband_onset_eV": null, "width_of_clear_window_above_plasmon_eV": 0.69, "reflectance_percent": {"450 nm": 41, "550 nm": 38, "633 nm": 34, "650 nm": 32}, "permittivity_at_633_nm": {"ε1": 14, "ε2": 3.4}, "interband_ε2": {"0.5 eV": 3.3, "0.75 eV": 1.2, "1 eV": 1.0, "1.25 eV": 1.1, "1.5 eV": 1.5, "2 eV": 4.2, "3 eV": 7.3, "5 eV": 6.5}, "colour_CIELAB": {"L*": 68, "a*": -6, "b*": -3, "C*": 7}, "sunlight_absorbed_by_an_opaque_piece_percent": 67, "daylight_through_a_10_nm_film_percent": 38, "width_of_hyperbolic_range_eV": 0.55, "absorption_of_a_small_sphere_in_water_um2_per_um3": {"400 to 700 nm": 11, "700 to 1350 nm": 2.4}, "mean_interband_ε2_from_800_to_2500_nm": 1.4}, "structure": {"cell": {"a": 7.459, "c": 20.822}, "sites": [["Ga", "3a", 0, 0, 0], ["Hf", "3b", 0, 0, 0.5], ["Hf", "9d", 0.5, 0, 0.5], ["Se", "6c", 0, 0, 0.2424], ["Se", "18h", 0.1657, 0.8343, 0.5767]], "relaxed_in": "r²SCAN+rVV10", "starting_structure": "a calculated one from the Alexandria database"}, "ground_state": {"method": "r²SCAN+rVV10", "program": "dft", "energy_above_hull_meV_per_atom": 66, "magnetic_order": "none"}, "notes_on_the_results": {"notes": ["The free electrons' plasma energy is 2.30 eV (2.8 across c and 0.6 along c). The plasmon is given for light polarised across c, where the crystal conducts best. With the transitions between bands, the lowest plasmon lies at 0.94 eV, where that polarisation's ε₁ rises through zero and ε₂, with the free electrons' part, is 1.8. By axis, the lowest plasmons are: 0.94 eV across c and none under 8 eV (a zero at 0.15 eV is too damped) along c.", "Up to 8 eV, the mean ε₂ of the transitions between bands has local peaks of 17 at 2.5 eV and 11 at 5.7 eV. For light polarised across c, the ε₂ of the transitions between bands is already over 1 at 0.3 eV, the lowest energy that is looked at, so no onset is given. But it falls under 1 higher up. Counting only energies below 5 eV, it stays there longest from 0.80 eV, and that stretch ends at 1.63 eV. It stays under 1 from the plasmon up to 1.63 eV, which is a clear window of 0.69 eV.", "At 633 nm, depending on the polarisation, it reflects 36% across c and 28% along c, a contrast of 9 points by the unrounded values.", "Between 0.5 and 5 eV, a small sphere of it in water absorbs with its most prominent peak at 0.83 eV, where its cross-section for each volume is 26 μm² per μm³ and ε is −3.2 + 2.3i for the polarisation that absorbs most. The sphere's plasmon needs ε₁ near −3.5 and a small ε₂.", "From 0.31 eV to 0.86 eV the crystal is hyperbolic: ε₁ is negative for one polarisation and positive for another, and in both larger in size than ε₂. The loss matters least at 0.60 eV, where ε is −16 + 5.8i across c and 8.2 + 1.6i along c. Its lower end is set by the positive ε₁, and just beyond it ε is 4.4 + 4.8i along c. Its upper end is set by the negative ε₁, and just beyond it ε is −1.9 + 2.1i across c."]}, "run_times": {"this_property": ["r²SCAN+rVV10 single point with independent-particle optics (13 atoms, 6×6×6 k-mesh, 237 bands, k·p interpolation between the k-points): 74 s on 16 vCPUs (Intel Xeon)."]}}